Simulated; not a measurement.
{"material": "amorphous SiO₂/largely crystalline HfO₂ with an oxide layer of 75% Sc and 25% Ta", "family": "dipole layers between amorphous silica and largely crystalline hafnia", "design": {"dopant": "Ta", "codopant": "Sc", "share": 75}, "added_cations_1e14_per_cm2": {"Sc": 5.44, "Ta": 1.81}, "method": "Learned potentials made this structure. NEP89 quenched the two films, and PET-MAD relaxed them, and then, with every mass set to 25 u, melted the middle of the stack at 5000 K, held it at 3200 K for 4.5 ps, cooled it to 1400 K in 9 ps and then to 100 K, and relaxed it. r²SCAN at 500 eV (PAW, Γ point, dipole correction) then relaxed it for up to 12 steps, towards 0.12 eV/Å. Atoms tagged 0 stayed where the potentials put them, and those tagged 2 moved as one body. The undoped stacks' and crystalline oxides' values were calculated beforehand in the DFT code, with the same PAW files. A threshold shift is the vacuum step of a blank, which is the same stack with a layer of HfO₂, less this stack's.", "check_against_measurements": "This method missed its check: for six elements, differences between mean shifts were 0.32 V off, where 0.25 was allowed and predicting no change gives 0.44. That supports a large change's direction, and not its size. The other quantities are unchecked. Measured with Sc alone, in other stacks: −0.05 V for a whole film of its oxide, with fixed charge taken out (Adachi et al., ECS Transactions 11(4), 157, 2007).", "limits": "There is no silicon channel, gate metal or fixed charge, and the layer was put at the interface by hand. The potentials have no explicit long-range electrostatics. PET-MAD's energies favour large dipoles more than r²SCAN's do, so it probably exaggerates differences between layers. The slab's free faces can set its gap. The melt's height is fixed by an assumed volume for each oxide, which the added thickness mostly repeats.", "note": "This is one small glass. Its step scatters from glass to glass by 0.6 to 1.2 V, depending on the layer, so only the mean of many is a prediction. A state's shares are as the DFT code divides it among the atoms, and another division would give other shares.", "zero_of_the_shifts": "The blank only adds HfO₂ to HfO₂, which should shift nothing, yet its vacuum step lies 0.26 ± 0.05 V from that of the stack with no layer, for an unknown cause. So the zero of these shifts is unsure by about that much, and those from the blank were mostly more negative than the measured ones. This layer's mean shift is negative from the blank and positive from the stack with no layer, so the calculation doesn't show which way it moves a threshold.", "threshold_shift_of_all_cells_V": {"mean": -0.131, "standard_error": 0.081, "cells": 126, "mean_from_the_stack_with_no_layer": 0.129}, "r2SCAN": {"vacuum_step_hafnia_less_silica_eV": -1.319, "slab_gap_eV": 4.158, "highest_filled_state_shares": {"O": 0.94, "Si": 0.02, "Hf": 0.0, "Sc": 0.04, "Ta": 0.0}, "lowest_empty_state_shares": {"O": 0.36, "Si": 0.0, "Hf": 0.54, "Sc": 0.06, "Ta": 0.05}, "threshold_shift_V": 0.435, "largest_force_left_eV_per_angstrom": 0.545, "dopants": {"Sc": {"effective_coordination_number": 5.04, "oxygen_bond_angstrom": 2.091, "share_of_its_oxygens_on_Si": 0.21, "share_of_its_oxygens_on_Hf": 0.62}, "Ta": {"effective_coordination_number": 4.51, "oxygen_bond_angstrom": 1.906, "share_of_its_oxygens_on_Si": 0.1, "share_of_its_oxygens_on_Hf": 0.4}}, "Si_O_Si_bridges": 43, "oxygens_on_one_Si": 10, "O_O_bonds": 0}, "structure_from_the_learned_potentials": {"cell_angstrom": [10.5, 10.5, 29.0], "elements": "O Si O O O O Si O O O Si O O Si O O Si Si Si O O Si O O O Si Si O Si O O O Si O O Si Si O O Si O Si O Si O O O O Si Si O O Si O O Si O O Si O O O O O O O Si O O O Si O O O Hf O O O O O Hf O O Hf O O Hf O O O Hf O O O Hf O O O Hf O Hf O O O O O O O O O O O Hf O O Hf Hf Hf O O Hf O O Hf Hf Hf Hf Hf Hf Hf O O O Hf Hf Hf O O O O O O Hf O Sc O Sc O O O Sc Sc Sc Sc Ta O O O O O O Ta O O O O", "tags": "0100100010110011011101001011001101001001100010000001001000010111011011111122122211121122122121122121112221121222221121222221212221111111211112121111111111111111111111", "positions_angstrom": [[7.891, 5.193, 6.415], [9.123, 2.141, 10.701], [6.822, 0.282, 8.145], [1.609, 0.13, 8.096], [2.19, 1.151, 10.165], [0.536, 1.276, 5.974], [8.693, 3.921, 7.079], [8.406, 7.182, 8.116], [6.372, 7.882, 12.255], [0.491, 7.145, 8.009], [9.585, 4.704, 10.017], [7.813, 1.716, 9.926], [2.058, 3.404, 5.465], [9.74, 7.282, 9.055], [9.292, 6.255, 10.227], [7.089, 9.111, 10.102], [4.563, 2.6, 8.354], [3.065, 1.523, 13.543], [1.707, 5.376, 11.056], [9.045, 3.688, 11.144], [5.439, 8.671, 7.848], [1.301, 8.292, 10.597], [3.94, 5.146, 5.326], [1.858, 6.798, 5.736], [2.976, 5.483, 10.07], [4.308, 0.776, 6.025], [5.102, 6.899, 11.865], [1.352, 9.494, 11.661], [6.03, 9.64, 8.999], [7.02, 7.79, 5.942], [6.794, 2.622, 13.272], [3.744, 0.912, 12.196], [7.302, 1.797, 8.411], [10.348, 8.571, 9.837], [4.41, 7.724, 5.581], [0.564, 7.515, 6.412], [7.26, 9.115, 11.735], [9.622, 7.086, 5.784], [4.414, 2.258, 5.276], [3.767, 0.99, 10.553], [9.055, 1.365, 12.142], [1.221, 1.483, 8.898], [6.127, 2.892, 8.452], [3.434, 6.524, 6.062], [5.44, 5.424, 12.472], [3.928, 3.719, 7.399], [5.436, 10.142, 5.668], [4.317, 1.161, 7.617], [8.194, 6.815, 6.536], [3.628, 3.622, 5.81], [8.135, 2.38, 7.127], [2.579, 8.096, 9.601], [0.884, 2.815, 6.394], [3.536, 6.479, 7.672], [10.31, 1.677, 9.703], [1.424, 10.497, 6.474], [8.848, 4.271, 8.64], [2.868, 0.084, 5.737], [5.616, 8.594, 6.232], [0.681, 4.535, 10.088], [0.703, 9.109, 6.155], [8.821, 9.051, 12.185], [1.872, 4.694, 12.493], [4.773, 10.336, 9.92], [10.112, 3.799, 6.306], [4.212, 2.439, 9.925], [3.556, 6.799, 9.306], [1.507, 2.741, 7.911], [4.932, 7.027, 10.187], [3.758, 7.431, 12.606], [7.565, 1.262, 13.102], [6.491, 5.292, 15.389], [0.369, 5.094, 15.291], [8.246, 8.632, 19.061], [10.191, 0.588, 22.194], [8.443, 9.971, 21.907], [1.967, 0.758, 17.623], [6.691, 9.649, 23.719], [8.442, 7.248, 21.715], [8.439, 1.998, 21.708], [3.578, 1.704, 16.672], [7.006, 9.141, 16.599], [1.66, 5.357, 18.017], [4.94, 8.502, 23.296], [10.355, 0.66, 20.014], [7.087, 6.552, 17.555], [1.44, 8.504, 23.3], [1.44, 4.725, 21.91], [8.509, 4.385, 18.334], [4.94, 9.972, 21.904], [8.44, 3.249, 23.294], [6.761, 6.002, 20.104], [8.441, 4.723, 21.908], [3.279, 2.922, 18.66], [8.457, 6.529, 19.07], [3.192, 1.957, 23.663], [3.195, 7.208, 23.672], [0.345, 9.684, 14.371], [6.69, 5.837, 22.198], [0.012, 3.036, 19.024], [10.33, 10.198, 12.661], [5.163, 7.724, 15.171], [4.938, 4.724, 21.908], [6.687, 7.209, 23.667], [6.69, 1.957, 23.661], [3.16, 6.255, 20.089], [4.803, 3.316, 16.546], [4.937, 7.249, 21.712], [9.896, 6.565, 17.52], [4.938, 1.998, 21.708], [10.187, 1.956, 23.666], [1.44, 9.973, 21.907], [3.19, 0.588, 22.192], [1.437, 7.251, 21.717], [1.49, 1.96, 13.49], [9.852, 9.758, 18.693], [8.442, 8.501, 23.298], [1.785, 3.95, 14.314], [3.189, 9.65, 23.72], [1.437, 2.0, 21.71], [4.939, 3.249, 23.293], [10.192, 9.648, 23.723], [10.188, 7.206, 23.676], [1.319, 6.77, 19.443], [10.19, 5.839, 22.201], [1.619, 1.775, 19.383], [1.439, 3.251, 23.296], [6.692, 0.586, 22.192], [3.189, 5.839, 22.2], [3.307, 4.671, 17.073], [5.147, 8.582, 18.885], [3.159, 0.577, 14.962], [3.235, 0.819, 20.148], [8.468, 2.581, 19.48], [4.961, 1.932, 19.607], [6.488, 9.874, 18.358], [6.69, 4.397, 23.721], [10.152, 5.957, 20.1], [1.132, 6.868, 11.367], [5.044, 0.803, 17.856], [0.926, 8.594, 18.877], [10.19, 4.396, 23.724], [5.021, 6.793, 19.55], [3.188, 4.397, 23.723], [10.41, 7.012, 15.633], [3.78, 2.944, 13.952], [5.61, 4.129, 13.9], [7.343, 2.546, 16.414], [2.155, 3.15, 16.241], [1.807, 7.992, 15.709], [3.403, 7.303, 14.517], [6.553, 4.332, 17.23], [1.413, 9.937, 15.944], [10.409, 4.364, 17.349], [8.713, 1.361, 16.23], [10.011, 10.208, 16.776], [6.759, 0.058, 12.378], [10.018, 2.592, 16.23], [8.546, 7.351, 14.984], [4.817, 5.519, 18.019], [8.369, 0.741, 14.426], [6.882, 7.31, 15.813], [8.34, 0.938, 18.232], [6.516, 3.165, 19.226], [3.182, 5.362, 15.145], [6.527, 0.625, 20.073]]}, "structure_after_r2SCAN": {"cell_angstrom": [10.5, 10.5, 29.0], "elements": "O Si O O O O Si O O O Si O O Si O O Si Si Si O O Si O O O Si Si O Si O O O Si O O Si Si O O Si O Si O Si O O O O Si Si O O Si O O Si O O Si O O O O O O O Si O O O Si O O O Hf O O O O O Hf O O Hf O O Hf O O O Hf O O O Hf O O O Hf O Hf O O O O O O O O O O O Hf O O Hf Hf Hf O O Hf O O Hf Hf Hf Hf Hf Hf Hf O O O Hf Hf Hf O O O O O O Hf O Sc O Sc O O O Sc Sc Sc Sc Ta O O O O O O Ta O O O O", "tags": "0100100010110011011101001011001101001001100010000001001000010111011011111122122211121122122121122121112221121222221121222221212221111111211112121111111111111111111111", "positions_angstrom": [[7.891, 5.193, 6.415], [9.15, 2.095, 10.66], [6.822, 0.282, 8.145], [1.609, 0.13, 8.096], [2.163, 1.145, 10.177], [0.536, 1.276, 5.974], [8.693, 3.921, 7.079], [8.406, 7.182, 8.116], [6.584, 7.638, 12.124], [0.491, 7.145, 8.009], [9.608, 4.685, 10.0], [7.788, 1.744, 9.934], [2.058, 3.404, 5.465], [9.74, 7.282, 9.055], [9.313, 6.235, 10.228], [7.118, 9.104, 10.073], [4.563, 2.6, 8.354], [3.11, 1.074, 13.38], [1.773, 5.223, 10.987], [9.135, 3.638, 11.136], [5.439, 8.671, 7.848], [1.359, 8.161, 10.651], [3.94, 5.146, 5.326], [1.858, 6.798, 5.736], [3.052, 5.376, 10.026], [4.308, 0.776, 6.025], [5.263, 6.718, 11.734], [1.407, 9.372, 11.706], [6.03, 9.64, 8.999], [7.02, 7.79, 5.942], [6.899, 2.38, 13.298], [3.817, 0.582, 12.039], [7.302, 1.797, 8.411], [10.422, 8.499, 9.884], [4.41, 7.724, 5.581], [0.564, 7.515, 6.412], [7.38, 8.969, 11.687], [9.622, 7.086, 5.784], [4.414, 2.258, 5.276], [3.754, 0.898, 10.454], [9.124, 1.232, 12.032], [1.221, 1.483, 8.898], [6.127, 2.892, 8.452], [3.434, 6.524, 6.062], [5.485, 5.249, 12.402], [3.928, 3.719, 7.399], [5.436, 10.142, 5.668], [4.317, 1.161, 7.617], [8.194, 6.815, 6.536], [3.628, 3.622, 5.81], [8.135, 2.38, 7.127], [2.643, 7.994, 9.66], [0.884, 2.815, 6.394], [3.536, 6.479, 7.672], [10.273, 1.647, 9.598], [1.424, 10.497, 6.474], [8.848, 4.271, 8.64], [2.868, 0.084, 5.737], [5.616, 8.594, 6.232], [0.704, 4.515, 9.972], [0.703, 9.109, 6.155], [8.95, 8.968, 12.112], [1.955, 4.342, 12.318], [4.748, 10.264, 9.827], [10.112, 3.799, 6.306], [4.215, 2.377, 9.918], [3.618, 6.716, 9.297], [1.507, 2.741, 7.911], [5.059, 6.866, 10.073], [3.935, 7.358, 12.417], [7.719, 1.067, 13.035], [6.805, 5.074, 15.124], [0.763, 4.988, 14.99], [8.653, 8.476, 18.663], [10.753, 0.328, 21.758], [9.005, 9.712, 21.471], [2.469, 0.471, 17.29], [7.253, 9.39, 23.282], [9.004, 6.989, 21.279], [9.001, 1.739, 21.271], [4.001, 1.447, 16.246], [7.442, 8.912, 16.182], [2.116, 5.26, 17.636], [5.502, 8.243, 22.86], [10.945, 0.413, 19.634], [7.411, 6.398, 17.277], [2.002, 8.245, 22.863], [2.001, 4.466, 21.473], [8.987, 4.264, 17.984], [5.502, 9.713, 21.468], [9.002, 2.99, 22.857], [7.305, 5.75, 19.707], [9.003, 4.464, 21.471], [3.806, 2.681, 18.239], [8.959, 6.392, 18.67], [3.754, 1.698, 23.227], [3.757, 6.949, 23.236], [0.499, 9.016, 14.304], [7.252, 5.578, 21.762], [0.516, 2.851, 18.632], [10.435, 10.033, 12.809], [5.441, 7.464, 14.982], [5.5, 4.465, 21.472], [7.249, 6.95, 23.23], [7.251, 1.698, 23.225], [3.711, 6.035, 19.663], [5.218, 3.079, 16.03], [5.498, 6.99, 21.276], [10.213, 6.436, 17.05], [5.5, 1.739, 21.271], [10.749, 1.696, 23.23], [2.002, 9.714, 21.47], [3.752, 0.328, 21.756], [1.999, 6.992, 21.281], [1.498, 1.387, 13.398], [10.256, 9.613, 18.326], [9.004, 8.242, 22.862], [1.917, 3.601, 14.15], [3.751, 9.391, 23.283], [1.999, 1.741, 21.273], [5.501, 2.99, 22.857], [10.754, 9.389, 23.286], [10.75, 6.947, 23.239], [1.875, 6.658, 19.075], [10.752, 5.58, 21.765], [2.131, 1.552, 18.981], [2.001, 2.992, 22.859], [7.254, 0.327, 21.755], [3.751, 5.58, 21.764], [3.709, 4.388, 16.766], [5.512, 8.314, 18.408], [3.39, 0.112, 14.722], [3.769, 0.599, 19.723], [9.001, 2.507, 19.148], [5.49, 1.673, 19.177], [6.863, 9.586, 17.93], [7.251, 4.138, 23.285], [10.705, 5.797, 19.65], [1.227, 6.71, 11.41], [5.504, 0.58, 17.392], [1.321, 8.416, 18.413], [10.752, 4.137, 23.287], [5.58, 6.522, 19.098], [3.75, 4.138, 23.287], [10.69, 6.936, 15.138], [3.801, 2.486, 13.825], [5.643, 3.899, 13.858], [7.801, 2.389, 16.17], [2.475, 2.898, 16.065], [2.252, 7.664, 15.521], [3.714, 6.95, 14.296], [6.983, 4.135, 16.924], [1.834, 9.543, 15.757], [10.85, 4.311, 16.992], [9.222, 1.297, 15.956], [10.469, 10.166, 16.452], [6.842, -0.158, 12.442], [10.465, 2.582, 15.709], [8.792, 7.033, 14.529], [5.27, 5.135, 17.702], [8.753, 0.513, 14.238], [7.206, 7.067, 15.471], [8.904, 0.874, 17.944], [7.019, 2.95, 18.883], [3.561, 4.949, 14.782], [6.986, 0.319, 19.625]]}, "run_times": ["melt and quench of 2 cells with the learned potential PET-MAD, 64 runs (166 atoms): 2,144 to 5,477 s each on 4 vCPUs (AMD EPYC, Intel Xeon).", "r²SCAN relaxation, 127 runs (166 atoms): 121 to 1,001 s each on 16 vCPUs (AMD EPYC, Intel Xeon).", "HSE06 single point, 4 runs (166 atoms): 422 to 528 s each on 16 vCPUs (AMD EPYC)."]}